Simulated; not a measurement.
{"series": "Substitutional S at the perfect screw dislocation (glide set) in diamond-cubic elements", "what_changes": "the host", "about": "These values are gathered from the members' own records, and the series may have further members that aren't given here. A pair of members is compared in the methods that have both. The methods disagree on it if two put it in opposite orders, each by more than any stated margin, and it's otherwise too close to tell if one is within that margin. Signs are counted likewise. A percentage is null where the mean size is within the margin. Agreement between methods doesn't show that they're right.", "quantities": [{"quantity": "the binding energy at the best place found, with the Fermi level at mid-gap unless a note says otherwise, in eV (positive for attraction)", "methods_and_checks": ["Plane-wave PAW DFT, on periodic arrays of dislocations 1 to 4 nm apart. r²SCAN relaxed the structures, and the other methods are single points. This kind of calculation missed its small check against measurements. In Si, r²SCAN binds neutral O 44% and neutral B 90% more strongly than measured, and neutral Au 53% more weakly, though measurements average over sites. A weaker check of sites, mostly against images of nitride alloys, passed with 9 of 10: in eight cases in GaN, AlN and diamond (four from one experiment) r²SCAN puts the solute on the observed side of the core, as its size alone would, and in GaN it picks the dislocation that gathers more Al, but not the one that gathers more Mg. Binding energies in other hosts, and the charge levels, are unchecked."], "members": [{"member": "Si", "note": "Its charge is 0 at the core and +1 in the perfect crystal. Its record lists doubts.", "r²SCAN": 1.36, "HSE06": 1.38, "dielectric-dependent r²SCAN hybrid": 1.4}, {"member": "Ge", "note": "Its charge is 0 at the core and +1 in the perfect crystal. Its Fermi level is 48% of the way up the gap. In r²SCAN the clean cell would itself take up charge at that Fermi level, so the neutral line isn't the true reference there. Its record lists other doubts.", "r²SCAN": 1.55, "HSE06": 1.6, "dielectric-dependent r²SCAN hybrid": 1.57}], "agreement": {"margin": 0.03, "all methods": {"on_each_member's_sign": {"agree": 2, "disagree": 0}, "on_each_pair's_order": {"agree": 1, "disagree": 0}}, "HSE06 against r²SCAN": {"on_each_member's_sign": {"agree": 2, "disagree": 0}, "on_each_pair's_order": {"agree": 1, "disagree": 0}, "mean_difference": 0.035, "mean_absolute_difference_as_percent_of_the_mean_size": 2.4, "mean_absolute_difference_in_changes_between_members_as_percent_of_their_mean_size": 15.8}, "dielectric-dependent r²SCAN hybrid against r²SCAN": {"on_each_member's_sign": {"agree": 2, "disagree": 0}, "on_each_pair's_order": {"agree": 1, "disagree": 0}, "mean_difference": 0.03, "mean_absolute_difference_as_percent_of_the_mean_size": 2.1, "mean_absolute_difference_in_changes_between_members_as_percent_of_their_mean_size": 10.5}}}]}